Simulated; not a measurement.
{"formula": "SrFe2As2", "space_group": "I4/mmm", "property": "relaxed structure and ground state", "method": {"name": "rVV10", "program": "VASP 6.6.1", "in_general": "The crystal is relaxed with density functional theory in VASP, a plane-wave PAW code, using rVV10, a nonlocal van der Waals functional, with spin. DFT starts from a learned potential's guess (PET-MAD or PET-OMat) where that lies near the starting structure, and from the starting structure too where the guess goes far. A few collinear magnetic orders are tried wherever a moment survives, and the relaxation keeps the starting symmetry unless such an order lowers it. All this is at 0 K, for perfectly ordered crystals, without zero-point energy, spin–orbit coupling or a Hubbard U. VASP gives the energies, forces and stresses, and our own optimiser moves the atoms and the cell, with the stress corrected for the finite cutoff.", "caveats": ["This functional's exchange is a GGA's, which makes a magnetic insulator's gap far too narrow, or closes it. In our test rev-vdW-DF2 gave NiCl₂ 1.0 eV, where HSE06 gave 4.2."]}, "notes": ["This functional's exchange is a GGA's, which makes a magnetic insulator's gap far too narrow, or closes it. In our test rev-vdW-DF2 gave NiCl₂ 1.0 eV, where HSE06 gave 4.2."], "values": {"volume_Å3_per_atom": 19.25, "density_g_per_cm3": 6.02, "formation_energy_eV_per_atom": -0.504, "band_gap_eV": 0.0, "magnetic_order": "antiferromagnetic", "net_spin_moment_μB_per_formula_unit": 0.0, "largest_atomic_spin_moment_μB": 1.8}, "structure": {"cell": {"a": 3.952, "c": 12.324}, "sites": [["Sr", "2a", 0, 0, 0], ["Fe", "4d", 0, 0.5, 0.25], ["As", "4e", 0, 0, 0.359]], "relaxed_in": "rVV10", "starting_structure": "a measured one from the Crystallography Open Database", "before_relaxation": {"space_group": "I4/mmm", "cell": {"a": 3.924, "c": 12.364}, "sites": [["Sr", "2a", 0, 0, 0], ["Fe", "4d", 0, 0.5, 0.25], ["As", "4e", 0, 0, 0.36]]}}, "measured": ["Measured at 297 K: a = 3.924 Å and c = 12.364 Å (Journal of Physics: Condensed Matter 20, 452201_1, 2008; COD 9016374). The relaxed volume is 1.1% larger. In the measured cell, the relaxed fractional coordinates put every atom within 0.02 Å of its measured place."], "notes_on_the_results": {"notes": ["Relaxed SrFe₂As₂: space group I4/mmm, 5 atoms in the primitive cell, 19.25 Å³ per atom, 6.02 g/cm³", "Neighbours: Sr has 8 As at 3.29 Å [SrAs₈ cube]. Fe has 4 As at 2.39 Å and 4 Fe at 2.79 Å [FeAs₄ tetrahedron]. As has 4 Fe at 2.39 Å and 4 Sr at 3.29 Å. The shortest Sr–Fe distance is 3.66 Å and Sr–Sr 3.95 Å.", "Formation energy: −0.504 eV per atom, from fcc Sr (space group Fm-3m), ferromagnetic bcc Fe (space group Im-3m) and grey As (space group R-3m).", "Magnetism: antiferromagnetic, with no net moment. Spins are opposed in half of the Fe–Fe pairs at 2.79 Å and in all at 3.95 Å. The moments within atomic spheres, whose radii are about 0.4 of each atom's shortest bond and so grow with it, are Fe ±1.80 μB.", "This is the lowest state found from 23 collinear starts. On one structure close to the final one, rougher runs with fewer k-points give the states these energies in meV per Fe, by the share of Fe–Fe pairs that are opposed: this order (half at 2.79 Å and all at 6.16 Å), −112; half at 2.79 Å and none at 6.16 Å, −101; all at 2.79 Å and all at 6.16 Å, −36; all at 2.79 Å and none at 6.16 Å (1.4 μB on Fe), −22; parallel (0.4 μB on Fe), 0. With each relaxed and with the full k-points, this state lies 65 meV per Fe below the state without moments. The list leaves out further states, from −3.3 up.", "This order strains the crystal by up to 1.2%, which is averaged out in the structure above.", "Band gap (rVV10): none, as the valence and conduction bands overlap, by at least 0.24 eV. The density of states at the Fermi level, averaged over about 0.1 eV, is 0.18 per eV per atom."]}, "run_times": {"this_calculation": ["VASP, rVV10 single point, 31 runs: from 25 s (5 atoms, 256 k-points, light settings) to 7.1 min (10 atoms, 144 k-points, spin-polarised, light settings) on 16 vCPUs, summing to 71 min.", "VASP, rVV10 single point, 3 runs (20 atoms, spin-polarised): from 8.2 min (64 k-points, light settings) to 14 min (128 k-points) on 32 vCPUs, summing to 31 min.", "The learned potential PET-OMat, finite-difference Hessian to precondition DFT's relaxation, 8 runs: from 8 s (5 atoms) to 11 s (10 atoms) on 4 vCPUs (AMD EPYC), summing to 76 s.", "VASP, rVV10 relaxation, 7 runs (spin-polarised): from 2.4 min (5 atoms, 243 k-points, 3 steps) to 19 min (10 atoms, 120 k-points, 5 steps) on 16 vCPUs, summing to 64 min.", "VASP, rVV10 relaxation (20 atoms, 64 k-points, spin-polarised, 5 steps): 34 min on 32 vCPUs (AMD EPYC).", "VASP, rVV10 single point with band energies (10 atoms, 256 k-points, bands at 459 k-points, spin-polarised): 45 min on 16 vCPUs (AMD EPYC).", "Together these used 83 vCPU-hours."]}}